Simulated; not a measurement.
{"formula": "SiO2", "space_group": "C2/c", "property": "lattice thermal conductivity", "of": {"temperature_K": 300}, "method": {"name": "the phonons' Boltzmann equation with three-phonon, four-phonon and isotope scattering, and wave-like tunnelling between branches, on forces from r²SCAN", "program": "The DFT code, phono3py 4.13 and FourPhonon 1.3, with our own scripts for the force constants", "known_error": "In our test of r²SCAN near 300 K on 44 crystals that are bonded in three dimensions, it lay typically 13% above single crystals' measured values and 50% above polycrystals', and one in ten was off by a factor of 2."}, "notes": ["The conductivity is a mean over directions, for the perfect lattice as it is at 0 K, whether or not that survives to this temperature.", "The force constants were fitted to the forces in 78 randomly displaced supercells, with Born charges found by perturbation theory with r²SCAN.", "The strongest bonds set the cubic forces' share, which says little of a loosely held atom.", "The carriers' medians are weighted by the heat that each mode carries, and that of the free path needn't be the product of the other two. These medians follow whichever modes still carry the heat, so more scattering can raise them.", "The carriers' speed along a direction is only its part that way, and the figures that name no direction are of the mean.", "Branches are counted from the lowest at each wavevector.", "The phonons' mesh has 462 wavevectors, and a listed mode's share of the heat is that of all its equivalent wavevectors together. The modes nearest Γ also stand for the longer waves that the mesh misses, so their shares, and those of the lowest frequencies, depend on the mesh. The four-phonon rates are sampled at random, so the lifetime and share of a mode that is scattered mostly that way can be far off.", "Tunnelling between branches is in the conductivity, and is left out of the shares of the heat and of the medians. Tunnelling isn't calculated again for any figure in grains, with one isotope or without four-phonon scattering.", "The grains' walls are taken to scatter every phonon.", "Wavevectors q are in the reciprocal axes of the conventional cell.", "The remaining notes are on the crystal's structure and ground state.", "The gap in r²SCAN is typically 20 to 30% too narrow, by our tests."], "structure": {"cell": {"a": 13.786, "b": 4.867, "c": 8.708, "beta": 128.84}, "sites": [["Si", "4e", 0, 0.0317, 0.25], ["Si", "8f", 0.1666, 0.2518, 0.1533], ["O", "8f", 0.0638, 0.2249, 0.1853], ["O", "8f", 0.1059, 0.1607, 0.9315], ["O", "8f", 0.2121, 0.4331, 0.6867]], "relaxed_in": "r²SCAN", "starting_structure": "a measured one from the Crystallography Open Database"}, "values": {"conductivity_W_per_m_K": 5.9, "conductivity_by_axis_W_per_m_K": {"a": 7.5, "b": 3.5, "c": 6.7}, "principal_conductivities_W_per_m_K": [3.5, 6.7, 7.7], "isotopically_pure_conductivity_W_per_m_K": 5.9, "conductivity_in_100_nm_grains_W_per_m_K": 4.7, "lattice_thermal_diffusivity_mm2_per_s": 3.1, "isochoric_heat_capacity_MJ_per_m3_K": 1.93, "heat_carriers": {"median_free_path_nm": 8.7, "median_speed_km_per_s": 3.4, "median_lifetime_ps": 2.9, "percent_of_heat_capacity_that_carries_half_the_heat": 3.4}, "heat_carriers_along_the_best_direction": {"median_speed_km_per_s": 3.0, "median_lifetime_ps": 4.2, "percent_of_heat_capacity_that_carries_half_the_heat": 1.2}, "heat_carriers_along_the_worst_direction": {"median_speed_km_per_s": 1.9, "median_lifetime_ps": 2.4, "percent_of_heat_capacity_that_carries_half_the_heat": 1.6}, "frequency_below_which_heat_is_carried_cm-1": {"50%": 85, "90%": 419}, "percent_of_heat_by_frequency_cm-1": {"0 to 100": 55, "100 to 200": 17, "200 to 300": 10, "300 to 400": 7, "400 to 500": 4, "500 to 600": 3, "over 600": 4}, "percent_of_heat_by_branch": {"1": 23, "2": 17, "3": 13, "4": 3, "5": 3, "6": 3, "7 to 54": 37}, "modes_that_carry_the_most_heat": [{"branch": 1, "at": "q = (1/3, 0, −1/7)", "equivalent_wavevectors": 2, "frequency_cm-1": 27, "speed_km_per_s": 4.3, "lifetime_ps": 55, "percent_of_heat": 3.3}, {"branch": 1, "at": "q = (1/3, 1/11, −1/7)", "equivalent_wavevectors": 4, "frequency_cm-1": 34, "speed_km_per_s": 3.5, "lifetime_ps": 35, "percent_of_heat": 2.1}, {"branch": 1, "at": "q = (0, 0, 1/7)", "equivalent_wavevectors": 2, "frequency_cm-1": 22, "speed_km_per_s": 3.6, "lifetime_ps": 55, "percent_of_heat": 1.9}, {"branch": 2, "at": "q = (1/3, 0, −1/7)", "equivalent_wavevectors": 2, "frequency_cm-1": 30, "speed_km_per_s": 3.9, "lifetime_ps": 37, "percent_of_heat": 1.8}, {"branch": 3, "at": "q = (0, 1/11, 1/7)", "equivalent_wavevectors": 4, "frequency_cm-1": 43, "speed_km_per_s": 5.0, "lifetime_ps": 13, "percent_of_heat": 1.4}, {"branch": 3, "at": "q = (0, 0, 1/7)", "equivalent_wavevectors": 2, "frequency_cm-1": 37, "speed_km_per_s": 5.5, "lifetime_ps": 18, "percent_of_heat": 1.4}, {"branch": 2, "at": "q = (0, 1/11, 1/7)", "equivalent_wavevectors": 4, "frequency_cm-1": 36, "speed_km_per_s": 3.8, "lifetime_ps": 21, "percent_of_heat": 1.3}, {"branch": 2, "at": "q = (0, 1/11, 0)", "equivalent_wavevectors": 2, "frequency_cm-1": 22, "speed_km_per_s": 3.5, "lifetime_ps": 49, "percent_of_heat": 1.3}], "heat_capacity_weighted_anharmonic_linewidth_percent_of_frequency": 1.8, "cubic_forces_at_classical_thermal_displacements_percent_of_harmonic": 13, "four_phonon_percent_of_heat_carrying_phonons_scattering": 24, "tunnelling_percent_of_conductivity": 8}, "measured": ["Measured on SiO2 (amorphous, fused silica): thermal conductivity 1.4 W/(m K) (bulk).", "Measured on SiO2 (α-quartz, P3121): thermal conductivity 6.69 W/(m K) (single crystal, in the basal plane).", "Measured on SiO2 (α-quartz, P3121): thermal conductivity 12 W/(m K) (along c, 273 K).", "Measured on SiO2 (amorphous, vitreous silica): thermal conductivity 1.38 W/(m K) (298 K).", "Measured on SiO2 (low quartz, P3121): thermal conductivity 6 W/(m K) (single crystal, in the basal plane, 298 K).", "Measured on SiO2 (P3121): thermal conductivity 10.4 W/(m K) (single crystal, along c, 300 K, TPRC recommended value from compiled measurements).", "Measured on SiO2 (amorphous, fused quartz glass): thermal conductivity 1.4 W/(m K).", "Measured on SiO2 (α): thermal conductivity 6.8 W/(m K) (in the basal plane, 300 K).", "Measured on SiO2 (P3221): thermal conductivity 12.1 W/(m K) (along c, 295 K, lock-in micro-thermography)."], "ground_state": {"method": "r²SCAN", "program": "dft", "energy_above_hull_meV_per_atom": 0, "magnetic_order": "none"}, "notes_on_the_results": {"notes": ["The direction of the lowest principal value lies along b.", "The conductivity would be 37% higher without four-phonon scattering, and 1% lower in the relaxation-time approximation.", "Our own correction for the longest sound waves, which phono3py's mesh samples poorly, gives 10% of the conductivity.", "A separate calculation of its harmonic spectrum, by frozen waves, found no imaginary mode at its own wavevectors."]}, "run_times": {"this_property": ["Drawing of randomly displaced supercells: 2 s on 4 vCPUs (AMD EPYC).", "r²SCAN single point, 74 runs: from 5 s (54 atoms, 2×2×2 k-mesh) to 14 s (90 atoms, 2×2×2 k-mesh) on 16 vCPUs, summing to 10 min.", "r²SCAN single point, 8 runs: from 10 s (90 atoms, 2 k-points) to 14 s (54 atoms, 6 k-points) on 4 vCPUs (AMD EPYC), summing to 98 s.", "r²SCAN DFPT permittivity and Born charges with their ground state (18 atoms, 45 k-points, 45-point k-mesh for the density and further k-points of its own for the field's response): 10 s on 16 vCPUs (AMD EPYC).", "phono3py and FourPhonon, phonon Boltzmann transport with three-phonon scattering and randomly sampled four-phonon processes, after a fit of force constants to given forces (18 atoms, 462 three-phonon q-points): 5.9 min on 16 vCPUs (Intel Xeon).", "Together these used 4.5 vCPU-hours."]}}